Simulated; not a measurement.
{"formula": "CdSiP2", "space_group": "I-42d", "property": "large polarons", "method": {"name": "r²SCAN, by Fröhlich's model and Feynman's solution of it, from the band masses, the Born charges and the vibrations at Γ", "program": "dft", "known_error": "In our tests on six simple semiconductors and halides, the electrons' coupling lay within 20% of the value that follows from measurements in five (listed by Devreese, arXiv:cond-mat/0004497) and was half of it in CuCl (whose measured phonon we took from memory), and holes, edges of d or f bands and compounds of Pb, Bi or Po weren't tested."}, "notes": ["Masses are in electron masses, at the polar phonons' energy from each band edge, and α is the Fröhlich coupling. The model leaves out short-range forces, which can trap a carrier whatever its α.", "The remaining notes are on the crystal's structure and ground state.", "The gap in r²SCAN is typically 20 to 30% too narrow, by our tests."], "structure": {"cell": {"a": 5.696, "c": 10.476}, "sites": [["Cd", "4a", 0, 0, 0], ["Si", "4b", 0, 0, 0.5], ["P", "8d", 0.2963, 0.25, 0.125]], "relaxed_in": "r²SCAN", "starting_structure": "a calculated one from the Open Quantum Materials Database"}, "values": {"electron_frohlich_coupling": 0.243, "electron_polaron_binding_meV": 10, "electron_polaron_mass_m_e": 0.37, "hole_frohlich_coupling": 0.243, "hole_polaron_binding_meV": 10.0, "hole_polaron_mass_m_e": 0.4, "mean_longitudinal_polar_phonon_meV": 41}, "ground_state": {"method": "r²SCAN", "program": "dft", "energy_above_hull_meV_per_atom": 0, "magnetic_order": "none"}, "notes_on_the_results": {"notes": ["ε∞ is 9.61 and ε₀ is 12.1, and 1/ε∞ − 1/ε₀, as a mean over directions, is 0.0216. The longitudinal polar modes that screen most lie between 20 and 62 meV. One mean stands for them only roughly.", "Electrons, at Γ: the conductivity mass is 0.36, and α uses ⟨√m⟩² = 0.36. Summed over the polar modes, α is 0.24, and with a mean phonon of 41 meV the length √(ħ/2mω) is 16.0 Å. The polaron is bound by 10.0 meV, and its mass is 0.37.", "Holes, at Γ: the conductivity mass is 0.39, and α uses ⟨√m⟩² = 0.36. Summed over the polar modes, α is 0.24, and with a mean phonon of 41 meV the length √(ħ/2mω) is 16.2 Å. The polaron is bound by 10 meV, and its mass is 0.40.", "Each band within 0.12 eV of an edge is calculated out to 0.4 Å⁻¹ from it, and interpolated smoothly between the calculated directions. The conductivity mass is from the carriers' mean squared speed in those bands, by Boltzmann's weights. Their kT is set to two fifths of the phonons' energy, so that a parabolic band's current would be carried at that energy.", "For the coupling and the range of masses, a band is taken as a parabola in each direction, which understates α and the polaron's mass where it flattens further out. Where it doesn't reach the phonons' energy, the parabola is fitted where it comes nearest to that, and is rough. In the coupling, a split-off band counts by its Boltzmann factor at 300 K, or is left out if it's over 0.04 eV away and flat in some direction. A polaron's mass is the conductivity mass times the factor that Feynman's whole solution gives for the ellipsoid that best fits its band."]}, "run_times": {"this_property": ["r²SCAN DFPT Γ-point phonons, permittivity and Born charges with their ground state (8 atoms, 5×5×5 k-mesh, 6×6×6 k-mesh for the field's response in a reduced basis): 1.7 min on 16 vCPUs (Intel Xeon).", "r²SCAN single point with band energies, 2 runs (8 atoms, 75 k-points): 6 s (bands at 8 k-points) and 9 s (bands at 49 k-points) on 4 vCPUs (Intel Xeon).", "Together these used 28 vCPU-minutes."]}}